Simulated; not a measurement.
{"formula": "Co4Nb2O9", "space_group": "P-3c1", "property": "electric field gradients and quadrupole couplings", "method": {"name": "r²SCAN+U (U = 2.3 eV on Co)", "program": "dft", "known_error": "In our tests on 74 crystals, none a known magnet or with a U, 83 quadrupole couplings lay typically 10% from the measured ones, but small ones can be far off, and in four salts with nearly degenerate d orbitals Fe's Mössbauer splittings were mostly 1.6 to 3 times too large."}, "notes": ["The gradients are for atoms at rest. Vzz is the tensor's principal value of largest size. A coupling is the size of eQVzz/h, for the isotope's tabulated quadrupole moment Q (Stone, IAEA, INDC(NDS)-0833, 2021). A site's number counts its element's sites in the structure's order.", "The gradients are those of the magnetic state, whose order, uneven filling of the orbitals or slight distortion can give a site a gradient or an asymmetry that the structure's symmetry forbids. Where it makes a site's atoms differ, the largest is given. An NQR line leaves out the hyperfine field of that order, which would split it.", "The remaining notes are on the crystal's structure and ground state.", "In our tests on oxides, the gap in r²SCAN with a U missed measured ones by 0.5 eV on average, and was about as often too wide as too narrow.", "r²SCAN+U can choose the wrong magnetic order, or give one to a crystal that really has none."], "caution": "The crystal's structure or ground state is in some doubt; see the notes after the results.", "values": {"sites": {"Co1": {"Vzz_1e21_V_per_m2": 9.69, "asymmetry": 0.0, "isotope": "59Co", "quadrupole_coupling_size_MHz": 98.4, "highest_NQR_line_MHz": 21.1}, "Co2": {"Vzz_1e21_V_per_m2": 8.84, "asymmetry": 0.0, "isotope": "59Co", "quadrupole_coupling_size_MHz": 89.8, "highest_NQR_line_MHz": 19.2}, "Nb": {"Vzz_1e21_V_per_m2": 5.29, "asymmetry": 0.0, "Vzz_axis": "along c", "isotope": "93Nb", "quadrupole_coupling_size_MHz": 40.9, "highest_NQR_line_MHz": 6.82}, "O1": {"Vzz_1e21_V_per_m2": -3.85, "asymmetry": 0.1, "isotope": "17O", "quadrupole_coupling_size_MHz": 2.38, "highest_NQR_line_MHz": 0.714}, "O2": {"Vzz_1e21_V_per_m2": -3.05, "asymmetry": 0.65, "isotope": "17O", "quadrupole_coupling_size_MHz": 1.89, "highest_NQR_line_MHz": 0.529}}}, "structure": {"cell": {"a": 5.183, "c": 14.096}, "sites": [["Co", "4d", "1/3", "2/3", 0.0158], ["Co", "4d", "1/3", "2/3", 0.3056], ["Nb", "4c", 0, 0, 0.1415], ["O", "6f", 0.2874, 0, 0.25], ["O", "12g", 0.023, 0.3421, 0.9158]], "relaxed_in": "r²SCAN+U (U = 2.3 eV on Co)", "starting_structure": "a measured one from the Crystallography Open Database"}, "ground_state": {"method": "r²SCAN+U", "program": "dft", "energy_above_hull_meV_per_atom": 1, "magnetic_order": "antiferromagnetic"}, "notes_on_the_results": {"notes": ["By Löwdin's projections, Nb's d orbitals hold 3.06 electrons, and dxy + dx²−y² − (dxz + dyz)/2 − dz² is +0.03, with z along the axis of Vzz. These counts move charge from anions to cations, so they compare only between sites with like neighbours, and to about 0.03 electron. A positive imbalance makes Vzz more positive, but uneven p orbitals, which aren't counted, often outweigh it.", "The remaining notes are on the crystal's structure and ground state.", "The electrons with a U may settle in several states, and this is the lowest that a search found in this cell."]}, "run_times": {"this_property": ["r²SCAN+U single point with electric field gradients (30 atoms, 144 k-points, spin-polarised): 53 s on 16 vCPUs (AMD EPYC).", "r²SCAN+U single point (30 atoms, 144 k-points, spin-polarised): 66 s on 16 vCPUs (AMD EPYC).", "Together these used 32 vCPU-minutes."]}}